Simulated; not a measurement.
{"formula": "Na2ReO3", "space_group": "P6_3/mcm", "property": "phonon spectrum", "method": {"name": "harmonic phonons by finite displacements in r²SCAN", "program": "The DFT code for the forces and phonopy 4.13 for the interpolation, with our own scripts for the force constants and sums", "known_error": "In our tests of r²SCAN on insulators without moments, the highest optical frequency at Γ, without any longitudinal shift, was typically 1.3% from the measured one (91 crystals) and the entropy at 298 K 1.2% (62), with nine in ten within about 6 and 4%, but one soft polar mode was 30% too low."}, "notes": ["The force constants are from frozen waves at 4 distinct wavevectors, on a superlattice that is at least 11 Å across.", "The LO–TO splitting is from Born charges and ε∞ found by perturbation theory with r²SCAN.", "The sums over the modes are given whether or not the crystal survives to each temperature, and leave out anharmonicity and thermal expansion.", "An instability between the calculated wavevectors could be missed, as could a weak one to a uniform strain.", "The Debye temperature is that of a Debye spectrum with the same mean frequency, and can lie far from the usual one, which rests on the sound waves.", "The dispersion's lines are in the reciprocal axes of the conventional cell, and run from Γ up to the wave that doubles the primitive cell. A point with * is interpolated, which is least sure for the lowest branches, and can make a real mode imaginary. At ζ = 0 the longitudinal modes have their shift for that direction.", "The values leave out spin–orbit coupling.", "The remaining notes are on the crystal's structure and ground state.", "The gap in r²SCAN is typically 20 to 30% too narrow, by our tests."], "values": {"has_imaginary_modes": false, "highest_frequency_cm-1": 862, "optical_frequencies_at_gamma_cm-1": [49, 49, 82, 88, 88, 104, 104, 155, 156, 156, 168, 170, 170, 171, 171, 178, 178, 196, 196, 197, 197, 197, 201, 201, 214, 214, 220, 220, 220, 221, 258, 262, 262, 262, 262, 262, 266, 271, 275, 277, 291, 291, 291, 298, 298, 314, 314, 317, 317, 334, 334, 341, 341, 347, 352, 375, 390, 721, 721, 728, 728, 768, 768, 773, 773, 789, 834, 857, 862], "frequencies_at_zone_boundary_cm-1": {"A": [31, 31, 31, 31, 55, 55, 98, 98, 98, 98, 162, 162, 162, 162, 169, 169, 176, 176, 176, 176, 196, 196, 199, 199, 199, 199, 215, 215, 218, 218, 218, 218, 236, 236, 261, 261, 261, 261, 266, 266, 276, 276, 284, 284, 297, 297, 297, 297, 314, 314, 314, 314, 338, 338, 338, 338, 358, 358, 385, 385, 725, 725, 725, 725, 770, 770, 770, 770, 831, 831, 860, 860], "M": [65, 73, 78, 80, 85, 93, 93, 109, 112, 114, 134, 141, 145, 154, 157, 159, 160, 167, 170, 176, 184, 187, 192, 197, 202, 206, 208, 209, 211, 220, 220, 228, 229, 230, 235, 238, 238, 248, 254, 264, 267, 268, 269, 272, 295, 296, 305, 308, 312, 317, 324, 325, 331, 332, 339, 348, 349, 368, 370, 379, 736, 737, 744, 771, 784, 784, 785, 792, 801, 836, 859, 862], "L": [72, 72, 76, 76, 89, 89, 101, 101, 113, 113, 137, 137, 149, 149, 163, 163, 169, 169, 170, 170, 179, 179, 189, 189, 200, 200, 214, 214, 223, 223, 226, 226, 230, 230, 235, 235, 237, 237, 259, 259, 268, 268, 270, 270, 301, 301, 303, 303, 314, 314, 328, 328, 329, 329, 343, 343, 360, 360, 373, 373, 738, 738, 759, 759, 773, 773, 792, 792, 824, 824, 860, 860]}, "dispersion_cm-1": {"(ζ, 0, 0)": {"ζ = 0": [0, 0, 0, 48, 48, 82, 88, 88, 104, 104, 155, 156, 156, 168, 169, 169, 171, 171, 178, 196, 196, 197, 197, 197, 201, 201, 208, 214, 218, 220, 221, 221, 221, 258, 262, 262, 262, 262, 266, 271, 275, 275, 277, 291, 291, 291, 298, 298, 314, 314, 317, 317, 334, 334, 341, 347, 352, 353, 375, 390, 721, 721, 728, 728, 768, 773, 773, 789, 834, 849, 857, 862], "ζ = 1/4*": [40, 44, 62, 71, 73, 75, 97, 104, 104, 111, 151, 151, 160, 161, 164, 166, 167, 167, 174, 184, 189, 191, 196, 196, 200, 204, 205, 210, 212, 215, 221, 221, 222, 243, 250, 251, 252, 253, 259, 263, 267, 268, 275, 284, 293, 294, 303, 304, 313, 315, 326, 327, 330, 341, 342, 349, 353, 363, 372, 373, 727, 730, 737, 746, 776, 781, 782, 790, 818, 844, 858, 862], "ζ = 1/2": [65, 73, 78, 80, 85, 93, 93, 109, 112, 114, 134, 141, 145, 154, 157, 159, 160, 167, 170, 176, 184, 187, 192, 197, 202, 206, 208, 209, 211, 220, 220, 228, 229, 230, 235, 238, 238, 248, 254, 264, 267, 268, 269, 272, 295, 296, 305, 308, 312, 317, 324, 325, 331, 332, 339, 348, 349, 368, 370, 379, 736, 737, 744, 771, 784, 784, 785, 792, 801, 836, 859, 862]}, "(ζ, ζ, 0)": {"ζ = 0": [0, 0, 0, 48, 48, 82, 88, 88, 104, 104, 155, 156, 156, 168, 169, 169, 171, 171, 178, 196, 196, 197, 197, 197, 201, 201, 208, 214, 218, 220, 221, 221, 221, 258, 262, 262, 262, 262, 266, 271, 275, 275, 277, 291, 291, 291, 298, 298, 314, 314, 317, 317, 334, 334, 341, 347, 352, 353, 375, 390, 721, 721, 728, 728, 768, 773, 773, 789, 834, 849, 857, 862], "ζ = 1/3*": [71, 80, 80, 81, 82, 82, 101, 101, 108, 108, 115, 126, 143, 157, 159, 159, 174, 174, 176, 176, 184, 184, 196, 199, 199, 208, 208, 210, 210, 213, 216, 216, 221, 227, 233, 241, 241, 247, 257, 262, 262, 270, 270, 271, 297, 297, 307, 307, 322, 322, 327, 327, 331, 343, 347, 347, 351, 355, 355, 368, 738, 738, 767, 769, 769, 779, 793, 793, 817, 817, 861, 862], "ζ = 1/2": [65, 73, 78, 80, 85, 93, 93, 109, 112, 114, 134, 141, 145, 154, 157, 159, 160, 167, 170, 176, 184, 187, 192, 197, 202, 206, 208, 209, 211, 220, 220, 228, 229, 230, 235, 238, 238, 248, 254, 264, 267, 268, 269, 272, 295, 296, 305, 308, 312, 317, 324, 325, 331, 332, 339, 348, 349, 368, 370, 379, 736, 737, 744, 771, 784, 784, 785, 792, 801, 836, 859, 862]}, "(0, 0, ζ)": {"ζ = 0": [0, 0, 0, 48, 48, 82, 88, 88, 104, 104, 155, 156, 156, 169, 169, 171, 171, 178, 178, 194, 196, 196, 197, 197, 197, 201, 201, 214, 214, 220, 221, 221, 221, 262, 262, 262, 262, 262, 262, 266, 271, 275, 277, 291, 291, 291, 298, 298, 314, 314, 317, 317, 334, 334, 341, 341, 352, 368, 375, 390, 721, 721, 728, 728, 768, 768, 773, 773, 828, 834, 857, 862], "ζ = 1/4*": [16, 16, 29, 43, 43, 74, 92, 92, 102, 102, 158, 158, 159, 166, 166, 174, 174, 177, 177, 182, 195, 197, 198, 198, 201, 201, 207, 215, 215, 219, 220, 220, 225, 250, 261, 261, 262, 262, 264, 270, 276, 276, 277, 289, 293, 293, 298, 298, 314, 314, 315, 315, 336, 336, 341, 341, 353, 363, 379, 389, 722, 722, 727, 727, 769, 769, 772, 772, 829, 833, 858, 861], "ζ = 1/2": [31, 31, 31, 31, 55, 55, 98, 98, 98, 98, 162, 162, 162, 162, 169, 169, 176, 176, 176, 176, 196, 196, 199, 199, 199, 199, 215, 215, 218, 218, 218, 218, 236, 236, 261, 261, 261, 261, 266, 266, 276, 276, 284, 284, 297, 297, 297, 297, 314, 314, 314, 314, 338, 338, 338, 338, 358, 358, 385, 385, 725, 725, 725, 725, 770, 770, 770, 770, 831, 831, 860, 860]}}, "density_of_states": {"bin_width_cm-1": 50, "percent_of_modes": [1, 8, 7, 18, 17, 12, 14, 6, 0, 0, 0, 0, 0, 0, 4, 7, 3, 3]}, "mean_frequency_cm-1": 315, "mean_frequency_by_element_cm-1": {"Na": 195, "Re": 201, "O": 434}, "debye_temperature_of_the_mean_frequency_K": 605, "widest_gap_cm-1": 331, "branch_groups": [{"branches": 60, "range_cm-1": [0, 390], "kinetic_energy_percent": {"O": 42, "Na": 40, "Re": 19}}, {"branches": 10, "range_cm-1": [721, 849], "kinetic_energy_percent": {"O": 91}}, {"branches": 2, "range_cm-1": [857, 862], "kinetic_energy_percent": {"O": 99}}], "zero_point_energy_meV_per_atom": 58.7, "vibrational_free_energy_meV_per_atom": {"50 K": 58, "100 K": 56, "200 K": 45, "298 K": 25, "600 K": -74, "1000 K": -261}, "vibrational_entropy_J_per_K_mol_atoms": {"50 K": 1.7, "100 K": 6.2, "200 K": 15.7, "298 K": 23.2, "600 K": 38.5, "1000 K": 50.7}, "isochoric_heat_capacity_J_per_K_mol_atoms": {"50 K": 3.6, "100 K": 10.1, "200 K": 17.1, "298 K": 20.1, "600 K": 23.3, "1000 K": 24.3}, "isochoric_specific_heat_at_298_K_J_per_g_K": 0.431, "mean_on_site_force_constant_N_per_m": {"Na": 55, "Re": 857, "O": 235}, "rms_displacement_along_one_axis_at_298_K_Å": {"Na": 0.108, "Re": 0.072, "O": 0.098}, "rms_displacement_along_one_axis_at_0_K_Å": {"Na": 0.064, "Re": 0.029, "O": 0.06}, "rms_displacement_by_axis_at_298_K_Å": {"Na": {"c": 0.106, "perpendicular to c": 0.11}, "Re": {"c": 0.069, "perpendicular to c": 0.074}, "O": {"c": 0.104, "perpendicular to c": 0.095}}}, "structure": {"cell": {"a": 5.551, "c": 12.112}, "sites": [["Na", "4c", "1/3", "2/3", 0.25], ["Na", "4d", "1/3", "2/3", 0], ["Re", "4e", 0, 0, 0.1552], ["O", "12k", 0.3195, 0, 0.1235]], "relaxed_in": "r²SCAN", "starting_structure": "a calculated one from the Materials Project"}, "ground_state": {"method": "r²SCAN", "program": "dft", "energy_above_hull_meV_per_atom": 0, "magnetic_order": "none"}, "notes_on_the_results": {"notes": ["The optical frequencies at Γ are without the shift of the longitudinal modes, which takes none above the highest.", "The zone's boundary is listed only where a wave doubles the cell. The softest mode there has 68% of its kinetic energy on Re, 17% on O and 15% on Na, and moves the atoms mostly perpendicular to c."]}, "run_times": {"this_property": ["r²SCAN single point (24 atoms, 144 k-points): 24 s on 4 vCPUs (Intel Xeon).", "r²SCAN single point, 35 runs: from 32 s (24 atoms, 144 k-points) to 2.1 min (48 atoms, 72 k-points) on 16 vCPUs (Intel Xeon), summing to 43 min.", "r²SCAN DFPT permittivity and Born charges with their ground state (24 atoms, 75 k-points, further k-points of its own for the field's response): 22 s on 16 vCPUs (Intel Xeon).", "phonopy, phonon spectrum and thermal properties from given force constants (24 atoms): 6 s on 4 vCPUs (AMD EPYC).", "phonopy, phonon density of states from given force constants (24 atoms): 4 s on 4 vCPUs (AMD EPYC).", "phonopy, phonon dispersion from given force constants (24 atoms): 1 s on 4 vCPUs (AMD EPYC).", "Together these used 12 vCPU-hours."]}}